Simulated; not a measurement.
{"material": "ErS on diamond(110)", "family": "contacts to diamond", "design": {"semiconductor": "diamond", "face": "(110)", "contact": "ErS", "termination": null}, "name": "ErS on diamond(110)", "semiconductor": "diamond", "semiconductor_face": "(110)", "contact": "ErS", "contact_structure": "relaxed from COD 1527342", "contact_space_group": "Fm-3m", "spin": "none, so any magnetic order is left out", "terminating_element": null, "segregated_element": null, "method": "Periodic cells of alternating semiconductor and contact, each with two interfaces and its own orientation of the contact, which takes the strain. The learned potential PET-MAD chose each cell's endings and arrangement. Our DFT code then relaxed all but the semiconductor's middle in r²SCAN (PAW, 480 eV). A barrier joins r²SCAN's Fermi level to the bulk's HSE06 band edges through the electrostatic potential in that middle, with spin–orbit coupling in the valence edge. It and the interface energy are means of the cell's two interfaces. The interface energy is against the bulk semiconductor and the strained contact, whose strain energy is the learned potential's, at the chemical potentials given, which are in the middle of any range that is left free, and against the pure element for any added atoms. That with no reservoir has each cell at the potentials that favour it least, of those that the two crystals allow. A relaxation has settled once its forces are under 0.12 eV/Å and the next step promises under 0.03 eV, or once they are under 0.35 eV/Å and two steps have gained under 0.03 eV.", "check_against_measurements": {"summary": "This method failed its comparison with measurements on such contacts. Against published hole barriers of 38 contacts on bare or terminated diamond, it was 0.62 eV off (root mean square), and 0.31 eV too high on average. The difference between two contacts or terminations was 0.66 eV off, which ties with the 0.67 eV of predicting none. Compounds and interface energies are unchecked. That comparison came before terminated faces were made to keep their order, and a rerun of most of those cases was no better. The calculated gap is 5.30 eV, against a measured 5.47 (as quoted by Baumann and Nemanich, Journal of Applied Physics 83, 2072, 1998). So these values are this method's, and aren't known to be a real contact's.", "properties": {}}, "known_limit": "Where our DFT code holds a lanthanide's 4f shell in the core, it uses pslibrary's PAW files with an added f projector. That projector was set by agreement with VASP, so a repeat in VASP isn't wholly independent.", "notes": ["with one cell, the barrier is that of the arrangement found, and another search could give a different one", "the 4f electrons of Er are held in the core, as for a trivalent atom", "every interface is clean and at 0 K; the search lets the outer 3 to 4 Å of each crystal mix, which for a reactive metal can take up most or all of the contact, as that may be only 11 Å thick", "the search is short and can miss the lowest arrangement, and the barriers have no image lowering or band bending", "the k-mesh is shifted to leave out the zone's centre, so states at a band's very edge aren't sampled; a negative barrier means that the Fermi level lies in the band, and its size is rough", "VASP supplied the band edges' small steps from the k-mesh to the true extrema, and the spin–orbit shift", "the learned potential was given Y in place of Er"], "electron_barrier_eV": 4.21, "hole_barrier_eV": 1.09, "hse06_band_gap_eV": 5.3, "interface_energy_J_per_m2": 3.9, "interface_energy_with_no_reservoir_J_per_m2": 5.23, "values_are": "means over the cells", "cells_without_a_result": 0, "barrier_standard_error_eV": 0.14, "barrier_standard_error_is": "from the 0.14 eV by which such a contact's cells usually scatter", "chemical_potentials_against_the_elements_eV": {"C": 0.0, "Er": -2.24, "S": -2.24}, "cells": [{"contact_face": "(111)", "contact_strains_percent": [6.9, -1.8], "area_angstrom2": 53.8, "formula": "C144Er20S16", "electron_barrier_eV": 4.21, "hole_barrier_eV": 1.09, "interface_energy_J_per_m2": 3.9, "k_mesh": [4, 4, 1], "largest_force_eV_per_angstrom": 0.233, "relaxation_settled": true, "thickest_mixed_layer_angstrom": 0.0, "contact_atoms": 36, "contact_atoms_over_3.6_angstrom_from_the_semiconductors": 20, "structure_from_the_learned_potential": {"lattice_angstrom": [[0.0, 7.121, 0.0], [-7.553, 0.0, 0.0], [-1.279, -2.187, 30.316]], "species": ["Er", "Er", "Er", "Er", "S", "S", "S", "S", "Er", "Er", "Er", "Er", "C", "C", "C", "C", "C", "C", "C", "C", "C", "C", "C", "C", "C", "C", "C", "C", "C", "C", "C", "C", "C", "C", "C", "C", "C", "C", "C", "C", "C", "C", "C", "C", "C", "C", "C", "C", "C", "C", "C", "C", "C", "C", "C", "C", "C", "C", "C", "C", "C", "C", "C", "C", "C", "C", "C", "C", "C", "C", "C", "C", "C", "C", "C", "C", "C", "C", "C", "C", "C", "C", "C", "C", "C", "C", "C", "C", "C", "C", "C", "C", "C", "C", "C", "C", "C", "C", "C", "C", "C", "C", "C", "C", "C", "C", "C", "C", "C", "C", "C", "C", "C", "C", "C", "C", "C", "C", "C", "C", "C", "C", "C", "C", "C", "C", "C", "C", "C", "C", "C", "C", "C", "C", "C", "C", "C", "C", "C", "C", "C", "C", "C", "C", "C", "C", "C", "C", "C", "C", "C", "C", "C", "C", "C", "C", "Er", "Er", "Er", "Er", "S", "S", "S", "S", "Er", "Er", "Er", "Er", "S", "S", "S", "S", "Er", "Er", "Er", "Er", "S", "S", "S", "S"], "cartesian_positions_angstrom": [[-4.731, 1.387, -12.051], [-2.81, 4.949, -12.05], [-0.925, 1.364, -12.038], [-6.617, 4.924, -12.038], [-2.828, 2.618, -10.458], [-4.719, 6.177, -10.455], [-0.955, 6.18, -10.376], [-6.591, 2.618, -10.376], [-4.566, 3.886, -8.627], [-0.993, 3.79, -8.627], [-2.975, 0.331, -8.633], [-6.555, 0.227, -8.623], [-2.546, 2.671, -6.96], [-5.016, 6.243, -6.955], [-6.282, 5.377, -6.953], [-1.279, 1.808, -6.968], [-3.81, 1.834, -6.936], [-3.761, 5.396, -6.93], [-7.553, 2.617, -6.894], [-0.02, 6.181, -6.895], [-1.265, 5.378, -6.878], [-6.302, 1.822, -6.874], [-5.07, 2.616, -6.829], [-2.497, 6.171, -6.832], [-1.265, 0.883, -5.701], [-6.289, 4.441, -5.693], [-0.003, 3.566, -5.663], [-2.521, 3.565, -5.677], [-3.78, 0.885, -5.675], [-5.035, 0.014, -5.675], [0.006, 0.016, -5.665], [-3.773, 4.444, -5.673], [-1.259, 4.428, -5.664], [-5.038, 3.581, -5.652], [-6.294, 0.874, -5.659], [-2.515, 0.018, -5.656], [-1.262, 1.785, -4.423], [0.002, 2.668, -4.402], [-2.523, 2.674, -4.416], [-3.772, 5.345, -4.409], [-6.293, 5.346, -4.419], [-5.032, 6.23, -4.422], [-3.777, 1.783, -4.408], [0.001, 6.234, -4.408], [-1.256, 5.339, -4.403], [-6.297, 1.774, -4.398], [-5.039, 2.674, -4.396], [-2.516, 6.241, -4.392], [0.0, 0.0, -3.147], [-1.259, 4.451, -3.147], [0.0, 3.561, -3.147], [-1.259, 0.89, -3.147], [-5.036, 0.0, -3.147], [-6.294, 4.451, -3.147], [-5.036, 3.561, -3.147], [-6.294, 0.89, -3.147], [-2.518, 0.0, -3.147], [-3.777, 4.451, -3.147], [-2.518, 3.561, -3.147], [-3.777, 0.89, -3.147], [-6.294, 1.78, -1.888], [0.0, 6.231, -1.888], [-6.294, 5.341, -1.888], [0.0, 2.67, -1.888], [-3.777, 1.78, -1.888], [-5.036, 6.231, -1.888], [-3.777, 5.341, -1.888], [-5.036, 2.67, -1.888], [-1.259, 1.78, -1.888], [-2.518, 6.231, -1.888], [-1.259, 5.341, -1.888], [-2.518, 2.67, -1.888], [-5.036, 3.561, -0.629], [-6.294, 0.89, -0.629], [-5.036, 0.0, -0.629], [-6.294, 4.451, -0.629], [-2.518, 3.561, -0.629], [-3.777, 0.89, -0.629], [-2.518, 0.0, -0.629], [-3.777, 4.451, -0.629], [0.0, 3.561, -0.629], [-1.259, 0.89, -0.629], [0.0, 0.0, -0.629], [-1.259, 4.451, -0.629], [-3.777, 5.341, 0.629], [-5.036, 2.67, 0.629], [-3.777, 1.78, 0.629], [-5.036, 6.231, 0.629], [-1.259, 5.341, 0.629], [-2.518, 2.67, 0.629], [-1.259, 1.78, 0.629], [-2.518, 6.231, 0.629], [-6.294, 5.341, 0.629], [-7.553, 2.67, 0.629], [-6.294, 1.78, 0.629], [-7.553, 6.231, 0.629], [-2.518, 0.0, 1.888], [-3.777, 4.451, 1.888], [-2.518, 3.561, 1.888], [-3.777, 0.89, 1.888], [0.0, 0.0, 1.888], [-1.259, 4.451, 1.888], [0.0, 3.561, 1.888], [-1.259, 0.89, 1.888], [-5.036, 0.0, 1.888], [-6.294, 4.451, 1.888], [-5.036, 3.561, 1.888], [-6.294, 0.89, 1.888], [-1.259, 1.78, 3.147], [-2.518, 6.231, 3.147], [-1.259, 5.341, 3.147], [-2.518, 2.67, 3.147], [-6.294, 1.78, 3.147], [-7.553, 6.231, 3.147], [-6.294, 5.341, 3.147], [-7.553, 2.67, 3.147], [-3.777, 1.78, 3.147], [-5.036, 6.231, 3.147], [-3.777, 5.341, 3.147], [-5.036, 2.67, 3.147], [-2.517, -0.007, 4.39], [-6.303, 4.453, 4.399], [-0.007, 3.556, 4.393], [-1.261, 0.891, 4.404], [-3.776, 0.891, 4.405], [-5.036, 0.0, 4.409], [-5.048, 3.557, 4.41], [-1.267, 4.447, 4.408], [-7.552, 0.001, 4.418], [-2.521, 3.555, 4.411], [-6.291, 0.894, 4.42], [-3.781, 4.442, 4.422], [-2.53, 6.218, 5.654], [-7.555, 2.668, 5.654], [-6.286, 5.363, 5.658], [-1.255, 1.784, 5.677], [-5.037, 2.663, 5.672], [-2.512, 2.664, 5.67], [-3.778, 1.801, 5.663], [-5.036, 6.227, 5.665], [-0.0, 6.219, 5.68], [-1.266, 5.352, 5.673], [-6.31, 1.792, 5.697], [-3.778, 5.351, 5.697], [-7.524, 3.626, 6.832], [-2.548, 0.056, 6.835], [-6.286, 4.416, 6.879], [-3.781, 0.851, 6.881], [-5.04, 3.614, 6.895], [-5.029, 0.051, 6.891], [-1.233, 4.403, 6.933], [-1.283, 0.833, 6.935], [-0.024, 7.116, 6.961], [-2.493, 3.561, 6.952], [-6.312, 0.862, 6.96], [-3.758, 4.425, 6.961], [-6.033, 6.012, 8.631], [-0.46, 2.347, 8.633], [-4.042, 2.451, 8.631], [-2.069, 5.901, 8.638], [-4.085, 0.051, 10.378], [-6.002, 3.611, 10.378], [-0.324, 0.052, 10.456], [-2.21, 3.611, 10.458], [-5.975, 1.305, 12.035], [-4.114, 4.865, 12.035], [-0.306, 4.842, 12.049], [-2.228, 1.281, 12.05], [-0.325, 2.541, 13.575], [-5.989, 6.12, 13.572], [-4.102, 2.559, 13.572], [-2.214, 6.101, 13.575], [-4.102, 0.246, 15.153], [-2.214, 3.796, 15.16], [-0.325, 0.235, 15.16], [-5.99, 3.807, 15.153], [-2.215, 1.484, 16.747], [-0.329, 5.044, 16.747], [-5.993, 1.502, 16.745], [-4.104, 5.062, 16.744]]}, "structure_relaxed_in_r2scan": {"lattice_angstrom": [[0.0, 7.121, 0.0], [-7.553, 0.0, 0.0], [-1.286, -2.142, 29.88]], "species": ["Er", "Er", "Er", "Er", "S", "S", "S", "S", "Er", "Er", "Er", "Er", "C", "C", "C", "C", "C", "C", "C", "C", "C", "C", "C", "C", "C", "C", "C", "C", "C", "C", "C", "C", "C", "C", "C", "C", "C", "C", "C", "C", "C", "C", "C", "C", "C", "C", "C", "C", "C", "C", "C", "C", "C", "C", "C", "C", "C", "C", "C", "C", "C", "C", "C", "C", "C", "C", "C", "C", "C", "C", "C", "C", "C", "C", "C", "C", "C", "C", "C", "C", "C", "C", "C", "C", "C", "C", "C", "C", "C", "C", "C", "C", "C", "C", "C", "C", "C", "C", "C", "C", "C", "C", "C", "C", "C", "C", "C", "C", "C", "C", "C", "C", "C", "C", "C", "C", "C", "C", "C", "C", "C", "C", "C", "C", "C", "C", "C", "C", "C", "C", "C", "C", "C", "C", "C", "C", "C", "C", "C", "C", "C", "C", "C", "C", "C", "C", "C", "C", "C", "C", "C", "C", "C", "C", "C", "C", "Er", "Er", "Er", "Er", "S", "S", "S", "S", "Er", "Er", "Er", "Er", "S", "S", "S", "S", "Er", "Er", "Er", "Er", "S", "S", "S", "S"], "cartesian_positions_angstrom": [[-4.697, 1.33, -11.909], [-2.815, 4.891, -11.91], [-0.917, 1.325, -11.913], [-6.594, 4.886, -11.912], [-2.78, 2.567, -10.389], [-4.731, 6.128, -10.386], [-0.942, 6.148, -10.323], [-6.572, 2.587, -10.322], [-4.497, 3.815, -8.621], [-0.961, 3.778, -8.614], [-3.013, 0.262, -8.619], [-6.557, 0.217, -8.614], [-2.52, 2.658, -6.927], [-5.011, 6.214, -6.922], [-6.267, 5.369, -6.939], [-1.262, 1.813, -6.937], [-3.781, 1.844, -6.939], [-3.746, 5.404, -6.938], [-7.542, 2.595, -6.857], [0.016, 6.153, -6.859], [-1.235, 5.38, -6.877], [-6.294, 1.819, -6.877], [-5.055, 2.599, -6.805], [-2.474, 6.158, -6.803], [-1.257, 0.872, -5.684], [-6.287, 4.434, -5.683], [0.003, 3.575, -5.67], [-2.506, 3.576, -5.684], [-3.778, 0.878, -5.675], [-5.033, 0.015, -5.68], [0.005, 0.011, -5.672], [-3.764, 4.434, -5.678], [-1.252, 4.432, -5.656], [-5.03, 3.578, -5.657], [-6.292, 0.87, -5.657], [-2.512, 0.017, -5.657], [-1.254, 1.785, -4.418], [0.007, 2.667, -4.404], [-2.514, 2.671, -4.416], [-3.773, 5.344, -4.415], [-6.293, 5.349, -4.416], [-5.029, 6.229, -4.413], [-3.772, 1.788, -4.412], [-0.003, 6.229, -4.404], [-1.252, 5.339, -4.401], [-6.291, 1.78, -4.4], [-5.034, 2.668, -4.391], [-2.511, 6.225, -4.391], [0.0, 0.0, -3.147], [-1.259, 4.451, -3.147], [0.0, 3.561, -3.147], [-1.259, 0.89, -3.147], [-5.036, 0.0, -3.147], [-6.294, 4.451, -3.147], [-5.036, 3.561, -3.147], [-6.294, 0.89, -3.147], [-2.518, 0.0, -3.147], [-3.777, 4.451, -3.147], [-2.518, 3.561, -3.147], [-3.777, 0.89, -3.147], [-6.294, 1.78, -1.888], [0.0, 6.231, -1.888], [-6.294, 5.341, -1.888], [0.0, 2.67, -1.888], [-3.777, 1.78, -1.888], [-5.036, 6.231, -1.888], [-3.777, 5.341, -1.888], [-5.036, 2.67, -1.888], [-1.259, 1.78, -1.888], [-2.518, 6.231, -1.888], [-1.259, 5.341, -1.888], [-2.518, 2.67, -1.888], [-5.036, 3.561, -0.629], [-6.294, 0.89, -0.629], [-5.036, 0.0, -0.629], [-6.294, 4.451, -0.629], [-2.518, 3.561, -0.629], [-3.777, 0.89, -0.629], [-2.518, 0.0, -0.629], [-3.777, 4.451, -0.629], [0.0, 3.561, -0.629], [-1.259, 0.89, -0.629], [0.0, 0.0, -0.629], [-1.259, 4.451, -0.629], [-3.777, 5.341, 0.629], [-5.036, 2.67, 0.629], [-3.777, 1.78, 0.629], [-5.036, 6.231, 0.629], [-1.259, 5.341, 0.629], [-2.518, 2.67, 0.629], [-1.259, 1.78, 0.629], [-2.518, 6.231, 0.629], [-6.294, 5.341, 0.629], [-7.553, 2.67, 0.629], [-6.294, 1.78, 0.629], [-7.553, 6.231, 0.629], [-2.518, 0.0, 1.888], [-3.777, 4.451, 1.888], [-2.518, 3.561, 1.888], [-3.777, 0.89, 1.888], [0.0, 0.0, 1.888], [-1.259, 4.451, 1.888], [0.0, 3.561, 1.888], [-1.259, 0.89, 1.888], [-5.036, 0.0, 1.888], [-6.294, 4.451, 1.888], [-5.036, 3.561, 1.888], [-6.294, 0.89, 1.888], [-1.259, 1.78, 3.147], [-2.518, 6.231, 3.147], [-1.259, 5.341, 3.147], [-2.518, 2.67, 3.147], [-6.294, 1.78, 3.147], [-7.553, 6.231, 3.147], [-6.294, 5.341, 3.147], [-7.553, 2.67, 3.147], [-3.777, 1.78, 3.147], [-5.036, 6.231, 3.147], [-3.777, 5.341, 3.147], [-5.036, 2.67, 3.147], [-2.52, 0.004, 4.388], [-6.297, 4.447, 4.4], [-0.004, 3.56, 4.393], [-1.26, 0.884, 4.41], [-3.782, 0.887, 4.402], [-5.039, 0.002, 4.406], [-5.039, 3.564, 4.403], [-1.259, 4.449, 4.414], [-7.557, 0.0, 4.414], [-2.519, 3.566, 4.416], [-6.299, 0.889, 4.418], [-3.781, 4.45, 4.416], [-2.521, 6.218, 5.657], [-7.558, 2.655, 5.662], [-6.291, 5.362, 5.654], [-1.268, 1.793, 5.672], [-5.04, 2.66, 5.672], [-2.522, 2.657, 5.682], [-3.782, 1.806, 5.652], [-5.039, 6.223, 5.676], [0.002, 6.214, 5.679], [-1.257, 5.357, 5.677], [-6.303, 1.799, 5.688], [-3.777, 5.362, 5.683], [-7.521, 3.635, 6.808], [-2.547, 0.074, 6.805], [-6.284, 4.418, 6.877], [-3.785, 0.856, 6.875], [-5.037, 3.639, 6.86], [-5.036, 0.082, 6.863], [-1.243, 4.387, 6.938], [-1.275, 0.83, 6.937], [-0.014, 7.134, 6.923], [-2.507, 3.577, 6.926], [-6.312, 0.86, 6.942], [-3.764, 4.422, 6.938], [-6.018, 6.016, 8.616], [-0.52, 2.412, 8.621], [-4.061, 2.454, 8.614], [-2.011, 5.969, 8.621], [-4.08, 0.081, 10.328], [-6.003, 3.642, 10.328], [-0.292, 0.099, 10.392], [-2.24, 3.659, 10.393], [-5.98, 1.341, 11.918], [-4.104, 4.901, 11.919], [-0.325, 4.896, 11.916], [-2.206, 1.335, 11.918], [-0.32, 2.574, 13.413], [-5.988, 6.135, 13.411], [-4.097, 2.574, 13.411], [-2.211, 6.134, 13.413], [-4.098, 0.261, 14.946], [-2.21, 3.821, 14.943], [-0.322, 0.26, 14.943], [-5.987, 3.822, 14.945], [-2.211, 1.509, 16.477], [-0.32, 5.069, 16.477], [-5.988, 1.509, 16.474], [-4.097, 5.07, 16.474]]}}], "notes_on_the_results": {"notes": ["the search could add or remove atoms at the chemical potentials given, as if from a reservoir, and the interface energy includes what that gained; had the two crystals been their only source, with pure elements left over, the same cells would give 5.23 J/m², or less if those elements reacted in turn"]}, "run_times": ["structure search with the learned potential PET-MAD (180 atoms): 664 s on 16 vCPUs (Intel Xeon).", "r²SCAN relaxation in our DFT code (180 atoms): 171 s on 16 vCPUs (Intel Xeon).", "r²SCAN single point in our DFT code (180 atoms): 213 s on 16 vCPUs (AMD EPYC)."]}